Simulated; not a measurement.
{"formula": "Ga3O3N", "space_group": "Pm", "property": "relaxed structure and formation energy", "method": {"name": "r²SCAN", "program": "dft", "known_error": "On oxides and halides in our tests, it missed measured formation enthalpies by 0.07 eV per atom and volumes by 1% on average. Its competing phases and elements may have used any of our builds. Put on one zero, their energies agreed within 0.13 meV per atom in nine of ten, but about one magnetic run in fifty ended in another state."}, "notes": ["A learned potential took the relaxation's first steps, and DFT finished it. No distortion of lower symmetry was looked for, except any that an order of spins or orbitals brings, so the crystal may be unstable against one.", "The hull is built from a list of measured and predicted phases of these elements, in the same method. Most of those were relaxed by a learned potential and then loosely by DFT, which in a few left the potential's cell as it was.", "A label such as Ga1 counts that element's sites, in the structure's order.", "The formation energy is relative to α-Ga, O₂ molecules and N₂ molecules.", "The relaxed crystal is itself among the listed phases, one from the Materials Project.", "The gap in r²SCAN is typically 20 to 30% too narrow, by our tests."], "values": {"formation_energy_eV_per_atom": -1.607, "energy_above_hull_meV_per_atom": 71, "cohesive_energy_eV_per_atom": 4.72, "band_gap_eV": 1.6, "gap_is_direct": false, "least_direct_gap_eV": 1.63, "density_g_per_cm3": 5.01, "volume_Å3_per_atom": 12.84, "magnetic_order": "none", "dimensions_of_bonding": 3, "is_polar": true, "nearest_neighbours_Å": {"Ga–N": 1.82, "Ga–O": 1.84}, "neighbours": {"Ga1, Ga4, Ga5, Ga6, Ga8 and Ga9": "1 N at 1.82 to 1.84 Å and 3 O at 1.85 to 1.91 Å [GaNO₃ tetrahedron, angles 99 to 117°]", "Ga2 and Ga3": "4 O at 1.84 to 1.88 Å [GaO₄ tetrahedron, angles 105 to 118°]", "Ga7": "2 N at 1.83 Å and 2 O at 1.91 and 1.95 Å [GaN₂O₂ tetrahedron, angles 94 to 120°]", "O1, O2, O3, O4, O5, O6, O7 and O8": "3 Ga at 1.84 to 1.95 Å", "N1, N2, N3 and N4": "3 Ga at 1.82 to 1.84 Å"}, "shortest_distances_of_other_pairs_Å": {"Ga–Ga": 3.09}, "lowest_mixture_of_other_formulas": [{"formula": "Ga2O3", "space_group": "C2/m", "share_of_atoms": 0.714, "formation_energy_eV_per_atom": -2.087, "structure_is_from": "the Materials Project"}, {"formula": "GaN", "space_group": "P6_3mc", "share_of_atoms": 0.286, "formation_energy_eV_per_atom": -0.653, "structure_is_from": "the Materials Project"}], "energy_above_that_mixture_meV_per_atom": 71}, "structure": {"cell": {"a": 7.997, "b": 6.341, "c": 8.132, "beta": 119.36}, "sites": [["Ga", "1a", 0, 0, 0], ["Ga", "1a", 0.0713, 0, 0.6312], ["Ga", "1a", 0.4236, 0, 0.0553], ["Ga", "1b", 0.0693, 0.5, 0.6363], ["Ga", "1b", 0.4314, 0.5, 0.0562], ["Ga", "1b", 0.9988, 0.5, 0.9994], ["Ga", "2c", 0.2279, 0.2494, 0.3845], ["Ga", "2c", 0.5892, 0.2565, 0.814], ["Ga", "2c", 0.6665, 0.2565, 0.4621], ["O", "1a", 0.1624, 0, 0.8898], ["O", "1a", 0.5358, 0, 0.899], ["O", "1a", 0.8032, 0, 0.5138], ["O", "1b", 0.1658, 0.5, 0.8978], ["O", "2c", 0.158, 0.2482, 0.5826], ["O", "2c", 0.4946, 0.2449, 0.1962], ["O", "2c", 0.4975, 0.236, 0.5561], ["O", "2c", 0.8562, 0.2468, 0.8989], ["N", "1a", 0.1446, 0, 0.2557], ["N", "1b", 0.1533, 0.5, 0.2566], ["N", "1b", 0.5368, 0.5, 0.9005], ["N", "1b", 0.8054, 0.5, 0.5147]], "relaxed_in": "r²SCAN", "before_relaxation": {"source": "a calculated one from the Alexandria database", "space_group": "Pm", "cell": {"a": 8.112, "b": 6.413, "c": 8.227, "beta": 119.37}, "sites": [["Ga", "1a", 0, 0, 0], ["Ga", "1a", 0.0687, 0, 0.6283], ["Ga", "1a", 0.4217, 0, 0.0526], ["Ga", "1b", 0.0647, 0.5, 0.6321], ["Ga", "1b", 0.4296, 0.5, 0.0514], ["Ga", "1b", 0.9997, 0.5, 0.9996], ["Ga", "2c", 0.2272, 0.2495, 0.3819], ["Ga", "2c", 0.589, 0.2571, 0.8129], ["Ga", "2c", 0.6648, 0.2571, 0.4597], ["O", "1a", 0.1607, 0, 0.8874], ["O", "1a", 0.5349, 0, 0.897], ["O", "1a", 0.8008, 0, 0.5108], ["O", "1b", 0.1639, 0.5, 0.8947], ["O", "2c", 0.1535, 0.2483, 0.5778], ["O", "2c", 0.4935, 0.2454, 0.193], ["O", "2c", 0.4968, 0.2365, 0.5546], ["O", "2c", 0.8561, 0.247, 0.8998], ["N", "1a", 0.1476, 0, 0.2544], ["N", "1b", 0.1535, 0.5, 0.2557], ["N", "1b", 0.5352, 0.5, 0.8972], ["N", "1b", 0.8027, 0.5, 0.5121]]}}, "notes_on_the_results": {"notes": ["Through its 2 to 4 O and 0 to 2 N, each Ga shares corners with 8 Ga (Ga–N/O–Ga 114 to 124°).", "Another structure of this formula, one from the Materials Project in space group R-3m, lies 22 meV per atom below the crystal. That structure has a formation energy of −1.629 eV per atom and 10.2 Å³ per atom, and is listed with 14 atoms in its primitive cell. On its own mesh of k-points, that structure's gap is 2.5 eV in r²SCAN.", "No moments survive from a start with parallel spins.", "The band gap is indirect, from the zone-boundary point k = (0, 0, 0.5) to Γ. The least direct gap lies at Γ. Here k is in the reciprocal axes of the conventional cell."]}, "run_times": {"relaxation_and_ground_state": ["The learned potential PET-MAD, first guess at the structure, which DFT may not use (28 atoms): 20 s on 4 vCPUs (AMD EPYC).", "r²SCAN single point, 2 runs (28 atoms): 10 s (36 k-points, spin-polarised) and 36 s (120 k-points) on 16 vCPUs.", "r²SCAN relaxation (28 atoms, 36 k-points, 4 steps): 12 s on 16 vCPUs (Intel Xeon).", "r²SCAN single point with band energies, 2 runs (28 atoms, 36 k-points): 8 s (bands at 26 k-points) and 16 s (bands at 85 k-points) on 16 vCPUs (AMD EPYC).", "Together these used 23 vCPU-minutes."]}}